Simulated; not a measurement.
{"material": "amorphous Hf₂Pr₂O₇ on GaN", "family": "amorphous insulators on GaN and silicon carbide", "design": {"channel": "GaN", "host": "Pr", "guest": "Hf", "share": 0.5, "nitrogen": 0}, "what": "one cell of amorphous Hf₂Pr₂O₇", "formula": "Hf18Pr18O63", "method": "Quenched from the melt with the learned potential PET-MAD, which also gave the vibrations, and relaxed with its cell in r²SCAN (our DFT code). The gap with vibrations is from one snapshot, so its difference from the gap at rest is noisy. A gap is at Γ. It passes over one filled level for every 20 anions, and up to as many empty ones that are spread over fewer than ten atoms. The optical permittivity is from r²SCAN in VASP.", "check_against_measurements": {"summary": "Barriers for holes were compared with 18 photoemission values from three groups, mostly of simple oxides on GaN. A change of insulator within one group's values was 0.63 eV off, against 1.03 eV for predicting no change, but among the metal oxides alone it was hardly better than predicting no change. Barriers for electrons failed the same check (1.6 eV off, no better than no change), and oxynitrides, the interface's own dipole and the other properties are unchecked.", "properties": {"barrier for holes": {"bar": "missed, with an error in a change of 0.63 eV, where 0.5 was allowed and predicting no change gives 1.03", "least_change_taken_as_resolved": "0.65 eV"}}, "failed": {"barrier for electrons": "an error in a change of 1.63 eV, against a bar of 0.50 and 1.60 for predicting no change"}}, "known_limit": "Against 12 measured cases on GaN and SiC, ten of this method's conduction edges were within about 0.8 eV, as often high as low. MgO's was about 3 eV too low, and that of an oxide of Al and Ti 1.5 eV too high. So a change in the barrier for electrons between insulators was no better than predicting none. Where our DFT code holds a lanthanide's 4f shell in the core, it uses pslibrary's PAW files with an added f projector. That projector was set by agreement with VASP, so a repeat in VASP isn't wholly independent.", "caveats": ["The learned potential treated Pr as La. DFT has Pr with its 4f shell in the core, so the edges leave out any 4f levels.", "By our own rule, a cell is partly crystallised if its cations' strongest Bragg peak is over half a perfect crystal's. Glassy ones have 0.15 to 0.4 of it, and some lie between.", "The hybrid's gaps of these glasses can miss those of real films by about 2 eV either way. Silica's is 9.9 eV against a measured 8.9 (Afanas'ev and Stesmans, 2000), and MgO's barriers on GaN are 2.3 eV for holes and 0.1 for electrons, against a measured 1.2 and 2.8 (Supardan and colleagues, 2019)."], "quench_ps": 14.1, "partly_crystallised": false, "density_g_cm3": 7.187, "optical_permittivity_zz": 3.84, "gap_ev": {"r2scan": 4.17, "hse06": 5.164, "dielectric_dependent_pbe0": 5.994, "dielectric_dependent_pbe0_with_vibrations": 5.758}, "cations": {"Hf": {"anions_around": 5.778, "median_bond_angstrom": 2.07}, "Pr": {"anions_around": 6.667, "median_bond_angstrom": 2.445}}, "largest_force_left_ev_angstrom": 0.056, "structure_from_learned_potential": {"lattice_angstrom": [[11.64, 0.0, 0.0], [0.0, 11.64, 0.0], [0.0, 0.0, 11.64]], "sites_fractional": [["O", 0.3716, 0.0009, 0.3286], ["Pr", 0.9167, 0.0237, 0.1814], ["O", 0.1509, 0.4358, 0.8907], ["O", 0.4912, 0.7148, 0.2996], ["Pr", 0.3507, 0.824, 0.4145], ["Pr", 0.5473, 0.8246, 0.6709], ["O", 0.907, 0.1193, 0.4145], ["Pr", 0.2193, 0.7836, 0.8812], ["O", 0.8326, 0.8257, 0.168], ["O", 0.3891, 0.2241, 0.6302], ["Hf", 0.0539, 0.0244, 0.431], ["O", 0.7097, 0.3289, 0.0155], ["O", 0.358, 0.4986, 0.2163], ["O", 0.1803, 0.3719, 0.1105], ["O", 0.2716, 0.7833, 0.5986], ["Hf", 0.0927, 0.8021, 0.592], ["Hf", 0.8675, 0.2613, 0.0491], ["Hf", 0.8615, 0.5599, 0.5502], ["O", 0.6184, 0.4537, 0.2846], ["Hf", 0.3434, 0.4085, 0.0392], ["O", 0.7319, 0.7773, 0.3712], ["O", 0.2768, 0.7808, 0.2219], ["Pr", 0.2304, 0.2995, 0.5316], ["Hf", 0.122, 0.2681, 0.9453], ["O", 0.9933, 0.6745, 0.2008], ["O", 0.7992, 0.1942, 0.2005], ["O", 0.0567, 0.3248, 0.3591], ["O", 0.0416, 0.2011, 0.0903], ["O", 0.1221, 0.0842, 0.2776], ["Pr", 0.7833, 0.6641, 0.8259], ["Pr", 0.0434, 0.5244, 0.0801], ["O", 0.4671, 0.4241, 0.4608], ["Hf", 0.4585, 0.3736, 0.2951], ["O", 0.0617, 0.3458, 0.6521], ["O", 0.94, 0.9045, 0.354], ["O", 0.4132, 0.7769, 0.021], ["O", 0.8632, 0.8311, 0.9044], ["O", 0.3869, 0.679, 0.7933], ["O", 0.5288, 0.2173, 0.3217], ["Pr", 0.258, 0.9653, 0.1516], ["Pr", 0.8716, 0.3054, 0.7149], ["Hf", 0.3242, 0.6285, 0.6472], ["Hf", 0.1016, 0.4882, 0.7372], ["O", 0.9734, 0.6988, 0.5056], ["O", 0.8368, 0.1013, 0.996], ["O", 0.5377, 0.1944, 0.9109], ["Pr", 0.7528, 0.9908, 0.8515], ["O", 0.1116, 0.8959, 0.7453], ["Hf", 0.8981, 0.7354, 0.3308], ["Pr", 0.7189, 0.5114, 0.1153], ["O", 0.4453, 0.4443, 0.8927], ["O", 0.1386, 0.1507, 0.8215], ["O", 0.458, 0.6635, 0.5499], ["O", 0.5241, 0.9124, 0.4919], ["O", 0.6417, 0.9533, 0.0233], ["O", 0.0801, 0.6858, 0.9702], ["O", 0.9534, 0.3244, 0.9082], ["Pr", 0.855, 0.3126, 0.3522], ["Hf", 0.5929, 0.3536, 0.8894], ["O", 0.6484, 0.5313, 0.9091], ["O", 0.4789, 0.3358, 0.1132], ["O", 0.5548, 0.6318, 0.096], ["Hf", 0.1487, 0.2573, 0.2423], ["O", 0.5155, 0.9785, 0.7974], ["O", 0.9289, 0.5304, 0.7161], ["O", 0.1412, 0.6574, 0.7078], ["O", 0.1297, 0.1144, 0.5647], ["Hf", 0.5246, 0.0559, 0.3897], ["Pr", 0.5656, 0.2908, 0.5699], ["O", 0.4415, 0.022, 0.0931], ["O", 0.2511, 0.4728, 0.6385], ["O", 0.3091, 0.9599, 0.9189], ["O", 0.1512, 0.8786, 0.4479], ["O", 0.8926, 0.1064, 0.7329], ["Pr", 0.6363, 0.8298, 0.1937], ["O", 0.9785, 0.9422, 0.5784], ["Hf", 0.051, 0.0523, 0.7065], ["O", 0.0553, 0.9119, 0.0781], ["Pr", 0.3664, 0.1333, 0.8149], ["O", 0.812, 0.3912, 0.5386], ["O", 0.642, 0.0054, 0.282], ["O", 0.8594, 0.6159, 0.0094], ["O", 0.6395, 0.12, 0.5129], ["O", 0.6666, 0.3327, 0.7404], ["Pr", 0.5939, 0.1532, 0.116], ["Hf", 0.9507, 0.7772, 0.0438], ["Pr", 0.6061, 0.6018, 0.4246], ["Hf", 0.495, 0.6247, 0.9288], ["O", 0.2941, 0.2847, 0.3254], ["Hf", 0.4833, 0.9196, 0.9574], ["O", 0.329, 0.5824, 0.0136], ["O", 0.7309, 0.8845, 0.6742], ["O", 0.8326, 0.5695, 0.3771], ["O", 0.2947, 0.2551, 0.9607], ["O", 0.7225, 0.6266, 0.6082], ["Hf", 0.3872, 0.6621, 0.1661], ["O", 0.8949, 0.4035, 0.1565], ["Pr", 0.7772, 0.963, 0.4962], ["O", 0.5946, 0.7584, 0.8682]]}, "structure_after_r2scan": {"lattice_angstrom": [[11.526, -0.185, -0.05], [-0.185, 11.704, 0.074], [-0.05, 0.074, 11.576]], "sites_fractional": [["O", 0.3644, 0.0016, 0.34], ["Pr", 0.9065, 0.0252, 0.1916], ["O", 0.1518, 0.4389, 0.8899], ["O", 0.4929, 0.7135, 0.2965], ["Pr", 0.3552, 0.82, 0.4094], ["Pr", 0.5374, 0.8294, 0.6718], ["O", 0.9049, 0.1162, 0.4125], ["Pr", 0.2321, 0.7825, 0.8795], ["O", 0.8318, 0.8213, 0.168], ["O", 0.3819, 0.2278, 0.6368], ["Hf", 0.0522, 0.0236, 0.4353], ["O", 0.7108, 0.3243, 0.013], ["O", 0.3645, 0.4978, 0.2077], ["O", 0.1795, 0.3751, 0.109], ["O", 0.2775, 0.7837, 0.5941], ["Hf", 0.0973, 0.8034, 0.5931], ["Hf", 0.8686, 0.2613, 0.0523], ["Hf", 0.8618, 0.5527, 0.5507], ["O", 0.6245, 0.4571, 0.2822], ["Hf", 0.3442, 0.4149, 0.0328], ["O", 0.7317, 0.7726, 0.3733], ["O", 0.281, 0.7781, 0.2148], ["Pr", 0.226, 0.3017, 0.5301], ["Hf", 0.1202, 0.2699, 0.9462], ["O", 0.9976, 0.6766, 0.2063], ["O", 0.7971, 0.1991, 0.2056], ["O", 0.0614, 0.3278, 0.363], ["O", 0.0397, 0.2002, 0.0915], ["O", 0.1178, 0.089, 0.281], ["Pr", 0.7917, 0.6547, 0.8234], ["Pr", 0.0469, 0.5303, 0.0829], ["O", 0.4747, 0.4201, 0.455], ["Hf", 0.4659, 0.3727, 0.2878], ["O", 0.0564, 0.3453, 0.6499], ["O", 0.9365, 0.903, 0.3592], ["O", 0.4267, 0.7814, 0.0118], ["O", 0.8734, 0.8274, 0.9008], ["O", 0.3937, 0.6823, 0.7885], ["O", 0.5302, 0.2149, 0.3023], ["Pr", 0.2442, 0.9672, 0.1615], ["Pr", 0.8667, 0.2985, 0.7191], ["Hf", 0.3252, 0.6294, 0.6444], ["Hf", 0.1014, 0.4863, 0.7344], ["O", 0.9768, 0.6949, 0.5084], ["O", 0.8216, 0.1021, 0.0069], ["O", 0.5272, 0.1846, 0.9123], ["Pr", 0.758, 0.9757, 0.8573], ["O", 0.1267, 0.8996, 0.7438], ["Hf", 0.8995, 0.7332, 0.3344], ["Pr", 0.7206, 0.5054, 0.1095], ["O", 0.4439, 0.4482, 0.8831], ["O", 0.1364, 0.1524, 0.823], ["O", 0.4601, 0.6646, 0.5471], ["O", 0.5343, 0.9091, 0.4808], ["O", 0.6337, 0.9519, 0.0215], ["O", 0.0916, 0.6986, 0.9811], ["O", 0.9513, 0.3227, 0.9067], ["Pr", 0.8583, 0.3135, 0.3551], ["Hf", 0.5839, 0.3477, 0.8941], ["O", 0.6526, 0.5239, 0.9099], ["O", 0.4898, 0.3477, 0.0979], ["O", 0.5637, 0.6384, 0.091], ["Hf", 0.1485, 0.261, 0.2434], ["O", 0.4752, 0.9679, 0.798], ["O", 0.9279, 0.5251, 0.7182], ["O", 0.1446, 0.6579, 0.7097], ["O", 0.1265, 0.1181, 0.5686], ["Hf", 0.526, 0.0563, 0.38], ["Pr", 0.564, 0.2888, 0.574], ["O", 0.4391, 0.0285, 0.1147], ["O", 0.247, 0.4756, 0.6298], ["O", 0.2872, 0.9651, 0.9508], ["O", 0.1521, 0.8815, 0.4471], ["O", 0.8913, 0.102, 0.742], ["Pr", 0.6363, 0.8281, 0.1913], ["O", 0.9773, 0.9375, 0.5831], ["Hf", 0.049, 0.0487, 0.7094], ["O", 0.0462, 0.9223, 0.0916], ["Pr", 0.3505, 0.133, 0.8134], ["O", 0.8043, 0.3843, 0.5399], ["O", 0.6514, 0.0048, 0.2793], ["O", 0.8689, 0.6128, 0.0097], ["O", 0.6328, 0.1237, 0.5068], ["O", 0.6625, 0.3263, 0.7466], ["Pr", 0.6045, 0.1534, 0.1143], ["Hf", 0.9562, 0.7807, 0.0488], ["Pr", 0.6089, 0.602, 0.4243], ["Hf", 0.5071, 0.6261, 0.9209], ["O", 0.2962, 0.2862, 0.3253], ["Hf", 0.466, 0.9407, 0.9711], ["O", 0.333, 0.5878, 0.0053], ["O", 0.7219, 0.8983, 0.6719], ["O", 0.832, 0.5667, 0.3781], ["O", 0.2938, 0.2604, 0.9589], ["O", 0.7262, 0.6205, 0.607], ["Hf", 0.3913, 0.6633, 0.1588], ["O", 0.8991, 0.4041, 0.1582], ["Pr", 0.7667, 0.9588, 0.4885], ["O", 0.6152, 0.7434, 0.8459]]}, "run_times": ["r²SCAN and HSE06 on the channel's crystal in our DFT code (4 atoms): 11 s on 16 vCPUs (Intel Xeon).", "melt, quench and vibrations of the glass with PET-MAD, 6 runs (99 atoms): 1,685 to 2,152 s each on 4 vCPUs (AMD EPYC).", "r²SCAN relaxation of the glass in our DFT code, 6 runs (99 atoms): 180 to 931 s each on 16 vCPUs (AMD EPYC, Intel Xeon).", "levels of the glass in our DFT code, once with HSE06 and twice with dielectric-dependent PBE0, 6 runs (99 atoms): 366 to 1,686 s each on 16 vCPUs (AMD EPYC, Intel Xeon).", "melt and quench of the insulator on the channel with PET-MAD, 10 runs (276 atoms): 1,252 to 3,711 s each on 16 vCPUs (AMD EPYC).", "r²SCAN relaxation of the stack in our DFT code, 10 runs (366 atoms): 561 to 1,647 s each on 16 vCPUs (AMD EPYC, Intel Xeon)."]}